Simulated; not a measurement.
{"formula": "HfZrZn3", "space_group": "Cmcm", "property": "electric field gradients and quadrupole couplings", "method": {"name": "r²SCAN", "program": "dft", "known_error": "In our tests on 74 crystals, 83 quadrupole couplings of various elements lay typically 10% from the measured ones, and within 25% four times in five, though small ones can be far off."}, "notes": ["The gradients are for atoms at rest. Vzz is the tensor's principal value of largest size. A coupling is the size of eQVzz/h, for the isotope's tabulated quadrupole moment Q (Stone, IAEA, INDC(NDS)-0833, 2021). A site's number counts its element's sites in the structure's order.", "Spin–orbit coupling is left out, which can move the gradients at and beside Hf. In our tests it moved some heavy elements' by next to nothing, and Bi's in Bi₂Se₃ by over half."], "caution": "Some of these results are doubtful; see the notes after them.", "structure": {"cell": {"a": 3.25, "b": 25.584, "c": 4.204}, "sites": [["Hf", "4c", 0, 0.2149, 0.25], ["Zr", "4c", 0, 0.9268, 0.25], ["Zn", "4c", 0, 0.3267, 0.25], ["Zn", "4c", 0, 0.5239, 0.25], ["Zn", "4c", 0, 0.6203, 0.25]], "relaxed_in": "r²SCAN", "starting_structure": "a calculated one from the Alexandria database"}, "values": {"sites": {"Hf": {"Vzz_1e21_V_per_m2": -22.2, "asymmetry": 0.31, "isotope": "177Hf", "quadrupole_coupling_size_MHz": 1808, "highest_NQR_line_MHz": 384}, "Zr": {"Vzz_1e21_V_per_m2": -11.5, "asymmetry": 0.16, "isotope": "91Zr", "quadrupole_coupling_size_MHz": 49.0, "highest_NQR_line_MHz": 14.6}, "Zn1": {"Vzz_1e21_V_per_m2": 7.28, "asymmetry": 0.07, "Vzz_axis": "along a", "isotope": "67Zn", "quadrupole_coupling_size_MHz": 21.5, "highest_NQR_line_MHz": 6.43}, "Zn2": {"Vzz_1e21_V_per_m2": 5.84, "asymmetry": 0.12, "Vzz_axis": "along a", "isotope": "67Zn", "quadrupole_coupling_size_MHz": 17.2, "highest_NQR_line_MHz": 5.16}, "Zn3": {"Vzz_1e21_V_per_m2": 4.48, "asymmetry": 0.09, "Vzz_axis": "along a", "isotope": "67Zn", "quadrupole_coupling_size_MHz": 13.2, "highest_NQR_line_MHz": 3.96}}}, "ground_state": {"method": "r²SCAN", "program": "dft", "energy_above_hull_meV_per_atom": 29, "magnetic_order": "none"}, "notes_on_the_results": {"notes": ["At Hf and Zr, a coarser mesh of k-points may change the gradient by up to a quarter, or by 0.04 × 10²¹ V/m² where it is small."]}, "run_times": {"this_property": ["r²SCAN single point with electric field gradients, 2 runs (10 atoms): 20 s (1,280 k-points) and 40 s (2,500 k-points) on 16 vCPUs (AMD EPYC)."]}}